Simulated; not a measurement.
{"formula": "LiVO(CO3)", "space_group": "P2_1/c", "property": "magnetic ground state among collinear orders", "method": {"name": "r²SCAN+U (U = 1 eV on V)", "program": "dft", "known_error": "On oxides and halides with a U in our tests, it told rightly whether a magnet has a net moment or is an antiferromagnet in 158 of 184, missed measured ordered moments by 0.3 μB on average, and gave an order to 10 of 11 that really have none. Its competing phases and elements may have used any of our builds. Put on one zero, their energies agreed within 0.13 meV per atom in nine of ten, but about one magnetic run in fifty ended in another state."}, "notes": ["The moments are spins alone, and a site's is that within a sphere whose radius is about 0.4 of its atom's shortest bond.", "In our tests on oxides, the gap in r²SCAN with a U missed measured ones by 0.5 eV on average, and was about as often too wide as too narrow."], "caution": "Some of these results are doubtful; see the notes after them.", "values": {"magnetic_order": "ferromagnetic", "kind_of_order_is_decided_in_this_method": false, "net_moment_μB_per_formula_unit": 2.0, "magnetisation_T": 0.35, "site_moments_μB": {"V": 1.53}, "list_of_orders": [{"order": "spins opposed in none of the V–V pairs at 2.85 Å, none at 3.00 Å and all at 5.45 Å", "energy_meV_per_magnetic_atom": -0.1}, {"order": "spins opposed in none of the V–V pairs at 2.85 Å, none at 3.00 Å and half at 5.45 Å", "energy_meV_per_magnetic_atom": 0.0}, {"order": "parallel spins", "energy_meV_per_magnetic_atom": 0}, {"order": "spins opposed in half of the V–V pairs at 2.85 Å, half at 3.00 Å and half at 5.45 Å", "energy_meV_per_magnetic_atom": 8.9}, {"order": "spins opposed in all of the V–V pairs at 2.85 Å, all at 3.00 Å and all at 5.45 Å", "energy_meV_per_magnetic_atom": 17.9}]}, "structure": {"cell": {"a": 3.118, "b": 9.261, "c": 9.24, "beta": 91.61}, "sites": [["Li", "4e", 0.2496, 0.1927, 0.4078], ["V", "4e", 0.2629, 0.5612, 0.3813], ["C", "4e", 0.245, 0.6307, 0.8348], ["O", "4e", 0.2343, 0.5077, 0.7606], ["O", "4e", 0.2403, 0.6288, 0.9689], ["O", "4e", 0.2466, 0.1122, 0.9983], ["O", "4e", 0.2654, 0.7495, 0.7606]], "relaxed_in": "r²SCAN+U (U = 1 eV on V)", "starting_structure": "a calculated one from the Materials Project"}, "ground_state": {"method": "r²SCAN+U", "program": "dft", "energy_above_hull_meV_per_atom": 41}, "notes_on_the_results": {"notes": ["By their coarse meshes of k-points, the list's energies can be several meV off.", "The magnetic order is undecided, since the lowest states are too close to rank with confidence. One of them has opposed spins and no net moment, and the values are for another.", "No state is clearly lower than this one, of those found from 16 collinear starts. The list's distances and energies, per V, are from rougher runs with fewer k-points, on the structure relaxed from parallel spins. With the full k-points, and relaxed only where that promised a gain, the best other state lies 0.1 meV per V lower. That is so slight that parallel spins are shown by convention. The gap depends on the order: in r²SCAN+U and on the same k-points, another state, with opposed spins and no net moment, has a gap that is 0.06 eV wider. The list leaves out further states, from +11.7 up.", "The electrons with a U may settle in several states, and this is the lowest that a search found in this cell."]}}